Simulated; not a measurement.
{"title": "On bare β-Ga₂O₃(010), one Ga atom takes 3 CH₃COO", "sort": "removal by an acid", "process": "A model of a step in thermal atomic layer etching. Materials and reagents are varied systematically, so this pair needn't be a known or workable etch.", "surface": "bare β-Ga₂O₃(010). The reacting atom is one of the top Ga atoms, chosen for its low coordination. It starts with 3 O as neighbours.", "notation": "Each energy is that of its equation's right side less the left, so it's negative where energy is released. What isn't in square brackets is a gas.", "series": [{"series": "On oxides, a metal atom takes 3 CH₃COO", "what_changes": "the surface", "here": "bare β-Ga₂O₃(010)"}, {"series": "On bare β-Ga₂O₃(010), one Ga atom takes 3 of an anionic ligand", "what_changes": "the ligand", "here": "CH₃COO"}, {"series": "On bare β-Ga₂O₃(010), one Ga atom takes one CH₃COO after another", "what_changes": "their number", "here": 3}, {"series": "On oxides, a metal atom takes as many CH₃COO as its valence", "what_changes": "the surface", "here": "bare β-Ga₂O₃(010)"}], "method": {"slab": "The slab was cut from the bulk crystal, with 6 planes, of which the lowest 2 are held. Its back is bare and relaxed. For this record DFT relaxed all but the 40 held atoms of the slab's 120 (Ga₄₈O₇₂), in a periodic cell of 11.59 by 12.21 Å at 104° (1.37 nm²) that is 27.5 Å high.", "dft": "Plane-wave PAW DFT in our DFT code, with a cutoff of 570 eV (around which the plane waves fade out), the Γ point alone, Gaussian smearing of 0.02 eV and a dipole correction. Each gas is one molecule in a box, at the same cutoff. Structures were converged on r²SCAN+rVV10's own forces, to 0.03 eV/Å unless a doubt says otherwise, by our optimiser, in which a learned potential only chooses the next point. Each energy is then a single point with a search for lower electronic states, magnetic ones included. The values in HSE06-D3(BJ), rev-vdW-DF2, RPBE and ωB97M-V are such single points on r²SCAN+rVV10's structures, and not those methods' own minima or saddles. RPBE has no dispersion term, so can put a state that dispersion binds, as it does a large adsorbed molecule, far too high.", "search": "Each changed surface was searched with the potential PET-MAD-S 1.6, learned from r²SCAN without spin, with D3(BJ) added, in 432 to 576 relaxations from random starts, short hot dynamics, ligands placed anew, hops of anions and hops of protons. Only forms in which every ligand is whole and bonded to the reacting atom, and no other metal atom has moved by over 1.6 Å, were counted. Those counts include a deeper search, from new starts and with more moves of anions, for the surface with 2 CH₃COO on its Ga atom and 2 H on its O atoms, the surface with 3 CH₃COO on its Ga atom and 3 H on its O atoms and the surface without its Ga atom and with 3 H in its place. The vacancy was also searched without the limit on moves, which gained 0.1 eV at most. Molecules' shapes and spins were searched with the learned potential OrbMol-v2. DFT relaxed the lowest one or few of each, and its own lowest is given. A lower form may exist.", "crystal": "The bulk crystal is Ga₂O₃ in the space group C2/m, relaxed in r²SCAN+rVV10, with a 7×7×4 mesh of k-points."}, "known_errors": ["This sort missed our check against whether acetylacetone etches oxide powders continuously, a little or not at all, which tests only an order. Over 9 cases, the energy of an atom's whole removal from one flat face in r²SCAN+rVV10 put 7 of 20 like pairs (35%) in the measured order, where the mark was 75% and chance gives 50%. So these energies alone don't tell which oxides an acid etches. No other acid was tested. Split afterwards, 4 of 6 pairs of one valence were right, but only 3 of the other 14. The likely reason is that these energies lack the entropy of the gas that is used up, and so favour a metal that takes more ligands.", "A search with twice the effort and another seed led DFT to a form of one of the changed surfaces over 0.1 eV lower in 11 of 46 repeated cases (by up to 1.33 eV). Those repeats were made without any deeper search. On halides, slabs with 1.5 to 2.1 times the atoms changed 12 cases' energies by 0.076 eV on average (2.1% of their mean size), and by at most 0.22. VASP, on the same structures and where it found the same total moments, changed 26 cases' energies by 0.035 eV on average (1.3% of their mean size), and by at most 0.18. A finer k-mesh changed 24 cases' energies by 0.007 eV on average (0.2% of their mean size), and by at most 0.08.", "With two or more ligands on the atom, one search alone can miss a far lower form. ", "Molecules and crystals passed our check of the changes between like cases, against measured or tabulated enthalpies, which include the vibrations that these energies lack. r²SCAN+rVV10's mean errors, with their shares of the enthalpies' mean size, were 0.17 eV (5%) for 19 sublimations of halides, 0.10 eV (9%) for 13 gaseous dimers and adducts, 0.31 eV (33%) for 9 gas reactions that each exchange two to four F for Cl (half of it from InF₃ alone) and 0.33 eV (35%) for 4 reactions that form gaseous acetylacetonates. In the first two groups its values mostly lie above the enthalpies. On r²SCAN+rVV10's structures the four shares were 4, 8, 50 and 52% in HSE06-D3(BJ); 11, 10, 39 and 46% in rev-vdW-DF2; 43, 42, 41 and 53% in RPBE; 4, 5, 35 and 24% in ωB97M-V.", "Energies are electronic ones, extrapolated to no smearing, with no zero-point, thermal or entropy terms and no spin–orbit coupling. They hold for this slab and coverage, and the slab's size wasn't varied for this case.", "These are differences between minima. No barrier was calculated, nor any decomposition of the ligands, and each gas is the one written molecule, though some would condense or form larger ones."], "values": [{"quantity": "energy to take up the last ligand from its acid", "definition": "[the surface with 2 CH₃COO on its Ga atom and 2 H on its O atoms] + CH₃COOH → [the surface with 3 CH₃COO on its Ga atom and 3 H on its O atoms]", "eV": {"r²SCAN+rVV10": -2.04, "HSE06-D3(BJ)": -1.91, "rev-vdW-DF2": -1.77, "RPBE": -1.21, "ωB97M-V": -1.94}, "agreement": "The 4 methods with dispersion agree on the sign, and span 0.27 eV, or 13% of r²SCAN+rVV10's value. RPBE, without dispersion, has the same sign as r²SCAN+rVV10."}, {"quantity": "energy for the atom to leave with its ligands", "definition": "[the surface with 3 CH₃COO on its Ga atom and 3 H on its O atoms] → [the surface without its Ga atom and with 3 H in its place] + Ga(CH₃COO)₃", "eV": {"r²SCAN+rVV10": 5.17, "HSE06-D3(BJ)": 5.09, "rev-vdW-DF2": 4.3, "RPBE": 2.07, "ωB97M-V": 5.21}, "agreement": "The 4 methods with dispersion agree on the sign, and span 0.91 eV, or 18% of r²SCAN+rVV10's value. RPBE, without dispersion, has the same sign as r²SCAN+rVV10."}, {"quantity": "energy of the whole removal from this site", "definition": "[the starting surface] + 3 CH₃COOH → [the surface without its Ga atom and with 3 H in its place] + Ga(CH₃COO)₃", "eV": {"r²SCAN+rVV10": -3.66, "HSE06-D3(BJ)": -3.4, "rev-vdW-DF2": -3.28, "RPBE": -3.08, "ωB97M-V": -3.51}, "agreement": "The 4 methods with dispersion agree on the sign, and span 0.38 eV, or 10% of r²SCAN+rVV10's value. RPBE, without dispersion, has the same sign as r²SCAN+rVV10."}, {"quantity": "energy of the whole removal from the bulk crystal", "definition": "[one Ga atom's share of the bulk crystal] + 3 CH₃COOH → Ga(CH₃COO)₃ + 1.5 H₂O", "eV": {"r²SCAN+rVV10": 0.32, "HSE06-D3(BJ)": 0.47, "rev-vdW-DF2": 0.24, "RPBE": -0.16, "ωB97M-V": 0.42}, "agreement": "The 4 methods with dispersion agree on the sign, and span 0.23 eV, or 72% of r²SCAN+rVV10's value. RPBE, without dispersion, has the opposite sign to r²SCAN+rVV10."}], "notes": ["In the search for the surface with 2 CH₃COO on its Ga atom and 2 H on its O atoms, the learned potential met a form 0.33 eV below its own lowest, in which a ligand was no longer bonded to the reacting atom, and which DFT didn't calculate. That form was passed over, so the state may be metastable.", "With 2 CH₃COO, 1 of the surface's own O has changed site. That state's energy includes this, on which the methods can differ much.", "In the search for the surface with 3 CH₃COO on its Ga atom and 3 H on its O atoms, the learned potential met a form 0.21 eV below its own lowest, in which a ligand was no longer bonded to the reacting atom, and which DFT didn't calculate. That form was passed over, so the state may be metastable.", "With 3 CH₃COO, 1 of the surface's own O has changed site. That state's energy includes this, on which the methods can differ much.", "With 3 CH₃COO, the Ga atom has moved 3.8 Å from its site, and is already partly removed.", "Around the vacancy, 1 of the surface's own O has changed site. That state's energy includes this, on which the methods can differ much."], "states": {"about": "All of these are r²SCAN+rVV10's, unless a key names another method. An atom's number is its place in the cell, and a bonded neighbour is any atom within about 1.3 times the sum of the covalent radii. A slab's gap and edges are those of the whole thin slab at its k-points, surface states and underside included, so they aren't the material's own. Where a molecule has no bound empty level, its LUMO is a state of its box. The dipole is the whole cell's, and is positive where its positive end is on top. Numbers differ from state to state. Positions are those of the reacting atom, its ligands and their bonded neighbours, or of the atoms around a vacancy, with the vacuum along +z.", "each": [{"state": "the starting surface", "formula": "Ga₄₈O₇₂", "bonded_neighbours_Å": {"Ga104": "O111 1.73, O116 1.79, O98 1.83"}, "bonds_that_tie_it_to_the_surface_Å": {"Ga104": [1.73, 1.79, 1.83]}, "bader_charges_e": {"Ga104": 1.85}, "gap_eV": {"r²SCAN+rVV10": 1.92, "HSE06-D3(BJ)": 3.11}, "band_edges_from_the_vacuum_eV": {"r²SCAN+rVV10": {"highest_filled": -6.41, "lowest_empty": -4.48}, "HSE06-D3(BJ)": {"highest_filled": -7.19, "lowest_empty": -4.08}}, "dipole_e_Å": 0.0, "positions_Å": "O98 4.44 11.78 12.22; Ga104 4.29 10.41 13.43; O111 2.68 9.92 13.80; O116 5.84 9.57 13.76"}, {"state": "the surface with 2 CH₃COO on its Ga atom and 2 H on its O atoms", "formula": "Ga₄₈C₄H₈O₇₆", "other_starts_relaxed_by_dft_lie_higher_by_eV": [0.3, 0.92, 0.92, 1.04, 1.12], "bonded_neighbours_Å": {"Ga104": "O98 1.80, O116 1.80, O128 1.88, O121 1.92", "H135": "O118 1.03", "H136": "O111 0.97"}, "bonds_that_tie_it_to_the_surface_Å": {"Ga104": [1.8, 1.8]}, "ligands'_bonds_to_metal_atoms_Å": ["CH₃COO: O121–Ga104 1.92, O124–Ga108 2.01", "CH₃COO: O128–Ga104 1.88, O131–Ga102 1.93"], "rise_from_its_starting_place_Å": 0.32, "bader_charges_e": {"Ga104": 1.97, "O121": -1.27, "O124": -1.25, "O128": -1.25, "O131": -1.26, "sum over the ligands": -1.33}, "gap_eV": {"r²SCAN+rVV10": 2.0, "HSE06-D3(BJ)": 3.18}, "dipole_e_Å": 0.93}, {"state": "the surface with 3 CH₃COO on its Ga atom and 3 H on its O atoms", "formula": "Ga₄₈C₆H₁₂O₇₈", "other_starts_relaxed_by_dft_lie_higher_by_eV": [0.42, 0.84, 1.03, 1.22, 1.23], "bonded_neighbours_Å": {"Ga104": "O116 1.88, O112 1.92, O138 1.93, O121 1.97, O130 1.99", "H128": "O118 1.02", "H129": "O111 0.97", "H137": "O98 0.99"}, "bonds_that_tie_it_to_the_surface_Å": {"Ga104": [1.88, 1.92]}, "ligands'_bonds_to_metal_atoms_Å": ["CH₃COO: O121–Ga104 1.97, O124–Ga108 1.94", "CH₃COO: O130–Ga104 1.99, O133–Ga102 1.93, O133–Ga104 2.39", "CH₃COO: O138–Ga104 1.93, O141–Ga107 1.99"], "rise_from_its_starting_place_Å": 1.8, "bader_charges_e": {"Ga104": 2.02, "O121": -1.26, "O124": -1.26, "O130": -1.23, "O133": -1.28, "O138": -1.27, "O141": -1.3, "sum over the ligands": -2.05}, "gap_eV": {"r²SCAN+rVV10": 2.05, "HSE06-D3(BJ)": 3.24}, "band_edges_from_the_vacuum_eV": {"r²SCAN+rVV10": {"highest_filled": -5.32, "lowest_empty": -3.27}, "HSE06-D3(BJ)": {"highest_filled": -6.13, "lowest_empty": -2.89}}, "dipole_e_Å": 0.83, "positions_Å": "O98 4.41 11.84 12.24; Ga102 7.16 13.11 13.70; Ga104 7.52 9.71 15.23; Ga107 11.45 7.76 13.52; Ga108 5.65 7.90 13.56; O111 11.47 11.97 14.88; O112 8.75 10.19 13.83; O116 6.29 9.64 13.80; O118 5.99 6.01 13.74; O121 6.01 9.45 16.48; C122 4.98 8.76 16.27; C123 3.87 8.85 17.28; O124 4.76 7.99 15.28; H125 4.27 9.06 18.27; H126 3.23 9.68 16.99; H127 3.27 7.94 17.27; H128 6.99 5.91 13.94; H129 10.94 12.75 15.09; O130 8.38 10.89 16.57; C131 7.93 12.02 16.24; C132 8.39 13.27 16.89; O133 7.04 12.05 15.31; H134 8.81 13.91 16.11; H135 9.13 13.06 17.66; H136 7.53 13.79 17.32; H137 5.36 11.74 12.49; O138 8.19 7.99 15.79; C139 9.38 7.54 15.68; C140 9.71 6.27 16.39; O141 10.28 8.18 15.08; H142 10.17 6.54 17.35; H143 10.43 5.72 15.80; H144 8.81 5.69 16.59"}, {"state": "CH₃COOH", "formula": "C₂H₄O₂", "bonded_neighbours_Å": {"H1": "O2 0.97"}, "bader_charges_e": {"H1": 0.59, "O5": -1.23}}, {"state": "the surface without its Ga atom and with 3 H in its place", "formula": "Ga₄₇H₃O₇₂", "other_starts_relaxed_by_dft_lie_higher_by_eV": [0.09, 0.23], "bonded_neighbours_Å": {"H120": "O98 0.98", "H121": "O110 0.97", "H122": "O115 0.97", "O98": "H120 0.98, Ga64 1.88, Ga88 1.96", "O115": "H122 0.97, Ga107 1.87, Ga86 2.17", "Ga85": "O99 1.89, O71 1.91, O93 1.95, O75 1.95, O114 1.97", "Ga88": "O109 1.82, O70 1.94, O98 1.96, O96 1.98, O113 2.21", "Ga86": "O111 1.84, O72 1.92, O94 2.00, O100 2.02, O115 2.17", "Ga101": "O109 1.77, O112 1.84, O99 1.89, O110 1.98", "O110": "H121 0.97, Ga103 1.92, Ga101 1.98", "Ga103": "O111 1.78, O97 1.87, O114 1.88, O110 1.92"}, "gap_eV": {"r²SCAN+rVV10": 1.98, "HSE06-D3(BJ)": 3.16}, "dipole_e_Å": 0.21, "positions_Å": "Ga85 4.27 -1.89 12.07; Ga86 -1.05 -1.86 12.46; Ga88 6.83 1.89 12.49; O98 7.34 0.01 12.24; Ga101 4.10 1.10 13.76; Ga103 1.73 -1.05 13.75; O110 2.80 0.09 14.86; O115 -2.55 -2.35 13.94; H120 8.28 -0.10 12.50; H121 2.26 0.84 15.15; H122 -1.97 -2.25 14.71"}, {"state": "Ga(CH₃COO)₃", "formula": "GaC₆H₉O₆", "bonded_neighbours_Å": {"Ga1": "O9 2.00, O2 2.00, O19 2.00, O16 2.00, O12 2.01, O5 2.01, C17 2.34, C10 2.34, C3 2.34"}, "bader_charges_e": {"Ga1": 1.99, "O2": -1.24, "O5": -1.23, "O9": -1.23, "O12": -1.23, "O16": -1.23, "O19": -1.23}, "homo_lumo_gap_eV": {"r²SCAN+rVV10": 6.2, "HSE06-D3(BJ)": 7.53}, "positions_Å": "Ga1 8.43 9.83 10.58; O2 7.44 10.40 12.22; C3 7.65 11.61 11.89; C4 7.15 12.73 12.73; O5 8.30 11.82 10.82; H6 6.08 12.62 12.88; H7 7.62 12.67 13.71; H8 7.37 13.69 12.27; O9 6.88 9.54 9.35; C10 7.69 9.59 8.37; C11 7.21 9.47 6.97; O12 8.92 9.77 8.64; H13 6.73 10.40 6.69; H14 6.46 8.68 6.90; H15 8.04 9.28 6.29; O16 8.81 7.92 11.07; C17 9.95 8.29 11.49; C18 10.91 7.33 12.10; O19 10.24 9.53 11.38; H20 10.73 7.32 13.17; H21 10.73 6.33 11.71; H22 11.93 7.65 11.92"}, {"state": "H₂O", "formula": "H₂O", "bonded_neighbours_Å": {"H1": "O2 0.96"}, "bader_charges_e": {"H1": 0.57, "O2": -1.14}}]}, "run_times": ["r²SCAN+rVV10 relaxation in our DFT code, with the learned potential PET-MAD choosing the steps, 20 runs (120 to 144 atoms): 52 to 457 s each on 16 vCPUs (AMD EPYC, Intel Xeon).", "r²SCAN+rVV10 single point in our DFT code, with a search for lower electronic states, 20 runs (120 to 144 atoms): 66 to 205 s each on 16 vCPUs (AMD EPYC, Intel Xeon).", "search for low forms with the learned potential PET-MAD and D3(BJ), 9 runs (122 to 144 atoms): 1,815 to 6,666 s each on 16 vCPUs (AMD EPYC).", "search for low forms with the learned potential PET-MAD and D3(BJ) (120 atoms): 2,287 s on 32 vCPUs (AMD EPYC).", "rev-vdW-DF2 single point in our DFT code, with a search for lower electronic states, 5 runs (120 to 144 atoms): 42 to 100 s each on 16 vCPUs (AMD EPYC, Intel Xeon).", "RPBE single point in our DFT code, with a search for lower electronic states, 5 runs (120 to 144 atoms): 30 to 53 s each on 16 vCPUs (AMD EPYC).", "HSE06-D3(BJ) single point in our DFT code, with a search for lower electronic states, 2 runs (120 to 122 atoms): 12 to 14 s each on one H200.", "ωB97M-V single point in our DFT code, with a search for lower electronic states, 2 runs (120 to 122 atoms): 27 to 41 s each on one H200.", "HSE06-D3(BJ) single point in our DFT code, with a search for lower electronic states, 2 runs (136 to 144 atoms): 780 to 1,071 s each on 16 vCPUs (Intel Xeon).", "ωB97M-V single point in our DFT code, with a search for lower electronic states, 2 runs (136 to 144 atoms): 1,130 to 1,928 s each on 16 vCPUs (AMD EPYC, Intel Xeon).", "search for a molecule's low forms with the learned potential OrbMol-v2, 3 runs (3 to 22 atoms): 8 to 70 s each on 8 vCPUs (AMD EPYC, Intel Xeon).", "r²SCAN+rVV10 relaxation of a molecule in our DFT code, with the learned potential OrbMol-v2 choosing the steps, 3 runs (3 to 22 atoms): 14 to 35 s each on 16 vCPUs (AMD EPYC).", "r²SCAN+rVV10 single point of a molecule in our DFT code, with a search for lower electronic states, 2 runs (3 to 8 atoms): 32 to 40 s each on 8 vCPUs (AMD EPYC).", "rev-vdW-DF2 single point of a molecule in our DFT code, with a search for lower electronic states, 2 runs (3 to 8 atoms): 18 to 25 s each on 8 vCPUs (AMD EPYC).", "RPBE single point of a molecule in our DFT code, with a search for lower electronic states, 2 runs (3 to 8 atoms): 11 to 12 s each on 8 vCPUs (AMD EPYC).", "HSE06-D3(BJ) single point of a molecule in our DFT code, with a search for lower electronic states, 2 runs (3 to 8 atoms): 20 to 28 s each on 8 vCPUs (AMD EPYC).", "ωB97M-V single point of a molecule in our DFT code, with a search for lower electronic states, 2 runs (3 to 8 atoms): 66 to 117 s each on 8 vCPUs (AMD EPYC).", "ωB97M-V single point in our DFT code, with a search for lower electronic states (122 atoms): 35 s on one H100.", "r²SCAN+rVV10 single point of a molecule in our DFT code, with a search for lower electronic states (22 atoms): 145 s on 16 vCPUs (Intel Xeon).", "rev-vdW-DF2 single point of a molecule in our DFT code, with a search for lower electronic states (22 atoms): 61 s on 16 vCPUs (Intel Xeon).", "RPBE single point of a molecule in our DFT code, with a search for lower electronic states (22 atoms): 19 s on 16 vCPUs (AMD EPYC).", "HSE06-D3(BJ) single point of a molecule in our DFT code, with a search for lower electronic states (22 atoms): 110 s on 16 vCPUs (Intel Xeon).", "ωB97M-V single point of a molecule in our DFT code, with a search for lower electronic states (22 atoms): 403 s on 16 vCPUs (Intel Xeon).", "HSE06-D3(BJ) single point in our DFT code, with a search for lower electronic states (122 atoms): 21 s on one H100.", "r²SCAN+rVV10 single point of the bulk crystal in our DFT code, with a search for lower electronic states (10 atoms): 12 s on 16 vCPUs (AMD EPYC).", "rev-vdW-DF2 single point of the bulk crystal in our DFT code, with a search for lower electronic states (10 atoms): 10 s on 16 vCPUs (AMD EPYC).", "RPBE single point of the bulk crystal in our DFT code, with a search for lower electronic states (10 atoms): 10 s on 16 vCPUs (AMD EPYC).", "HSE06-D3(BJ) single point of the bulk crystal in our DFT code, with a search for lower electronic states (10 atoms): 19 s on one H100.", "ωB97M-V single point of the bulk crystal in our DFT code, with a search for lower electronic states (10 atoms): 25 s on one H100."]}